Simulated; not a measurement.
{"material": "A monolayer of HfOI₂, of NbOI₂'s type", "series": ["Monolayers of NbOI₂'s type, with X and I: the element X changes", "Monolayers of NbOI₂'s type, with Hf and X: the element X changes"], "method": "Plane-wave PAW DFT in VASP, with static nuclei and a dipole correction, for a free-standing layer. It's relaxed in r²SCAN+rVV10 at 700 eV and 8×4 k-points, and everything is relaxed again in each of r²SCAN, PBEsol and LDA. The polar form's lattice is relaxed. HSE06 gives single points on the r²SCAN+rVV10 structures, at 450 eV and 6×4 k-points. Levels are generalised Kohn–Sham ones, on the mesh and the lines of symmetry, or for HSE06 on its mesh and at the main method's edges and valleys. Spin–orbit coupling is left out unless it's named, and starts with spin were tried in r²SCAN+rVV10. The layer's type of structure is assumed, and it may never have been made in that form. The polar form is tested by shaking it and relaxing it again without symmetry, in one cell. A reversal is the same in every cell, on the polar form's lattice. Its path is a climbing-image elastic band without symmetry, by way of the lowest of several forms that lie midway between the polarities. Any other of those that lies under that band's top gets a band too, and the lowest top, to within 1%, is the barrier. It's tested for a lower way beside it, by its curvatures or, if it's a midway form, by a shake. HSE06's barrier is only the highest of its energies at the summits and wells of r²SCAN+rVV10's path, and not its own saddle's. Real layers switch by nuclei and moving walls, so the barrier gives no coercive field or Curie temperature. The FFT grids are set by hand, so that compared runs share them, and VASP warns wherever one is under its accurate size.", "definitions": "The layer has metal–oxygen chains along x, which halogens bridge along y, in a rectangular cell of 8 atoms. Its polar shift is the metals' along x, from midway between their oxygens. The pairing is the difference between the long and short metal–metal distances along y. The polarisation is the dipole per area, from Berry phases on the straight way from no shift, and the effective charge is a metal's share of that dipole over the shift.", "known_errors": ["Against measurements, r²SCAN+rVV10's mean absolute error, as a share of their mean, is 0.4% for lattice constants (16 values; 8% in changes between like cases, with 15 of 16 the right way; mark met); 21% for polar displacements in the types of NbOI₂ and CuInP₂S₆ (8 values, mostly too low; 33% in changes between like cases, with 5 of 5 the right way; mark missed); 5% for the metals' pairing in NbOI₂'s type (3 values, mostly too high; 16% in changes between like cases, with 3 of 3 the right way; mark met); and it's right on whether one cell is polar, antipolar or centred for 17 of 17 compounds (mark met). The marks are our own, and were set beforehand. Nearly all those measurements are of bulk crystals, and some at room temperature. They don't include the lattices of SnS, SnSe, GeS or GeSe, on which the methods differ far more.", "Polarisations and barriers weren't checked against measurements. In an early sample of these monolayers, r²SCAN+rVV10's barriers differ from the RPA's by 4.6% (4 cases, mostly above, and 8% at worst). A barrier depends steeply on the lattice. Repeats with other shakes and four times the search found no lower form, and moved the relaxed barriers by up to 0.2 meV a cell in SnS, GeSe and In₂Se₃, and 2.5 meV (0.9%) in CuInP₂S₆.", "In an early sample, Quantum ESPRESSO differs from VASP by 0.1% (2 cases, mostly below, and 0.8% at worst) in the polarisation, and 3.0% (2 cases, and 47% at worst) in the barrier. Each such percentage is the sum of the differences' sizes over the sum of the values'. A later case can differ by more than the sample's worst.", "Band edges and gaps weren't checked against measurements. These methods' gaps, HSE06's included, are usually under a free layer's quasiparticle gap."], "verdict": {"r²SCAN+rVV10": "It has no polar well of 0.1 meV a cell or more.", "r²SCAN": "It has no polar well of 0.1 meV a cell or more.", "PBEsol": "It has no polar well along x. When shaken it falls by 3.8 meV a cell, to a form whose shift is 0.00 Å in size. So no barrier is given.", "LDA": "It has no polar well along x. When shaken it falls by 8.5 meV a cell, to a form whose shift is 0.00 Å in size. So no barrier is given.", "methods_agree_on_whether_it_has_a_stable_polar_form": "yes"}, "form_relaxed_from_a_polar_start": {"r²SCAN+rVV10": {"lattice_A": [3.957, 8.16], "thickness_A": 4.15, "polar_shift_A": 0.0, "pairing_A": 0.001}, "r²SCAN": {"lattice_A": [3.963, 8.225], "thickness_A": 4.14, "polar_shift_A": 0.0, "pairing_A": 0.0}, "PBEsol": {"lattice_A": [3.957, 8.102], "thickness_A": 4.14, "polar_shift_A": 0.0, "pairing_A": 0.0}, "LDA": {"lattice_A": [3.935, 8.002], "thickness_A": 4.12, "polar_shift_A": 0.0, "pairing_A": 0.003}, "r²SCAN+rVV10_bonds_A": ["Hf: 2 O at 1.98, 4 I at 2.91"], "gap_eV": {"r²SCAN+rVV10": 1.517, "r²SCAN": 1.554, "PBEsol": 1.133, "PBEsol with spin–orbit coupling": 1.073, "LDA": 1.004, "HSE06": 2.147}, "valence_and_conduction_edges_against_the_vacuum_above_eV": {"r²SCAN+rVV10": [-5.88, -4.363], "r²SCAN": [-5.896, -4.342], "PBEsol": [-5.612, -4.479], "PBEsol with spin–orbit coupling": [-5.537, -4.464], "LDA": [-5.732, -4.728], "HSE06": [-6.262, -4.116]}, "their_places": {"r²SCAN+rVV10": ["Γ", "Γ"], "PBEsol with spin–orbit coupling": ["Γ", "Γ"], "HSE06": ["Γ", "Γ"]}}, "other_forms'_energies_on_that_lattice_meV_per_cell": {"with no polar shift": {"r²SCAN+rVV10": 0.0, "r²SCAN": 0.0, "PBEsol": 0.0, "LDA": 0.0}, "with the cell's two metals shifted opposite ways": {"r²SCAN+rVV10": "relaxes to no shift", "r²SCAN": "relaxes to no shift", "PBEsol": "relaxes to no shift", "LDA": "relaxes to no shift"}}, "other_forms'_energies_on_their_own_lattices_meV_per_cell": {"with no polar shift": {"r²SCAN+rVV10": 0.0, "r²SCAN": 0.0, "PBEsol": 0.0, "LDA": 0.0}, "with the cell's two metals shifted opposite ways": {"r²SCAN+rVV10": "relaxes to no shift", "r²SCAN": "relaxes to no shift", "PBEsol": "relaxes to no shift", "LDA": "relaxes to no shift"}}, "other_forms_in_larger_cells": {"search": "The learned potential PET-MAD relaxed 96 shaken starts in cells of 1×1, 2×1 and 1×2, on the polar form's lattice. r²SCAN+rVV10 then roughly relaxed its lowest other forms, which can lead back to one that is listed above.", "r²SCAN+rVV10": [{"cell": "2×1", "energy_over_the_polar_form_meV_per_cell": 0.0, "space_group_within_0.1_A": "Pmma", "size_of_its_step_V": 0.0, "thickness_A": 4.15}]}, "r²SCAN+rVV10_structure_relaxed_from_a_polar_start": {"cell_A": [[3.9566, 0.0, 0.0], [0.0, 8.1603, 0.0], [0.0, 0.0, 19.0]], "fractional_positions": {"Hf": "0.0125 0.7500 0.5000; 0.0125 0.2500 0.5000", "O": "0.5124 0.7501 0.5000; 0.5124 0.2499 0.5000", "I": "0.0125 0.0000 0.6093; 0.0125 0.0000 0.3907; 0.0126 0.5000 0.6093; 0.0126 0.5000 0.3907"}}, "run_times": ["r²SCAN+rVV10 relaxation in VASP, 4 runs (8 atoms): 226 to 1,901 s each on 16 vCPUs (AMD EPYC).", "r²SCAN+rVV10 single point and bands in VASP (8 atoms): 350 s on 32 vCPUs (Intel Xeon).", "r²SCAN+rVV10 relaxation in VASP, 4 runs (8 to 16 atoms): 677 to 1,415 s each on 32 vCPUs (AMD EPYC, Intel Xeon).", "r²SCAN relaxation in VASP, 3 runs (8 atoms): 352 to 1,895 s each on 16 vCPUs (AMD EPYC).", "r²SCAN single point and bands in VASP (8 atoms): 330 s on 32 vCPUs (AMD EPYC).", "r²SCAN relaxation in VASP, 3 runs (8 atoms): 907 to 1,282 s each on 32 vCPUs (AMD EPYC).", "PBEsol relaxation in VASP, 3 runs (8 atoms): 189 to 1,245 s each on 8 vCPUs (AMD EPYC, Intel Xeon).", "PBEsol single point and bands in VASP (8 atoms): 343 s on 16 vCPUs (AMD EPYC).", "PBEsol single point and bands with spin–orbit coupling in VASP (8 atoms): 774 s on 32 vCPUs (Intel Xeon).", "PBEsol relaxation in VASP, 3 runs (8 atoms): 520 to 1,603 s each on 16 vCPUs (AMD EPYC).", "LDA relaxation in VASP, 3 runs (8 atoms): 183 to 1,162 s each on 8 vCPUs (AMD EPYC).", "LDA single point and bands in VASP (8 atoms): 314 s on 16 vCPUs (AMD EPYC).", "LDA relaxation in VASP, 3 runs (8 atoms): 644 to 1,270 s each on 16 vCPUs (AMD EPYC).", "HSE06 single point in VASP (8 atoms): 976 s on 32 vCPUs (AMD EPYC).", "r²SCAN+rVV10 single points with spin in VASP (8 atoms): 1,245 s on 16 vCPUs (AMD EPYC).", "a search for other forms with the learned potential PET-MAD (16 atoms): 130 s on 16 vCPUs (AMD EPYC).", "r²SCAN+rVV10 single points in VASP (16 atoms): 396 s on 32 vCPUs (AMD EPYC)."]}